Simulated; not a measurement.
{"material": "P-3m1 Ta₂C(01-11) on Pm-3m BaMoO₃(110)", "family": "joints between two conductors", "design": {"substrate": "BaMoO3", "film": "Ta2C", "fit": 1}, "method": "One abrupt interface between two stoichiometric slabs in vacuum, at 0 K, with the film strained to the substrate. Indices are on the axes of each space group's standard setting. Each crystal was relaxed beforehand in r²SCAN+rVV10 in VASP. The learned potential PET-MAD ranked its faces and endings, and with D3 chose the arrangement, and but for magnetic metals and some other magnets set the film's thinning and inner displacements and each slab's far face, which DFT holds as they are. r²SCAN+rVV10 in our DFT code (PAW, 480 eV, dipole correction) relaxed up to 6 Å on each side of the interface, and the same atoms of each slab alone, for up to three pairs of endings. The values are those of the pair with the highest work of separation less the cost of its two cuts, which is the potential's less what the bare slabs gain in DFT.", "check_against_measurements": {"summary": "The works were compared with published values for 30 pairs. The 6 pairs of solid elements, whose values rest on estimated surface energies, were 0.27 J/m² off (root mean square), but the 24 of a metal on a carbide, nitride or boride, mostly measured as liquid drops and then raised by 28% (the median by which the solid metals' calculated surface energies exceed their liquids' measured surface tensions), were 1.3 J/m² too high on average, and their differences hardly beat predicting none (1.15 against 1.26 J/m²). The work functions of 41 faces, nearly all of elements, were 0.31 eV off, and 0.11 eV too low on average. Works between other compounds, and the distance, are unchecked. About a fifth of the library was added after this comparison: most of its magnets, ordered alloys and semimetals, every crystal of over 24 atoms, and those with Pr, Nd or a noble gas.", "properties": {"work of separation": {"bar": "missed, with an error in a change of 1.18 J/m², against a bar of 0.45 and 1.44 for predicting no change", "least_change_taken_as_resolved": "1.45 J/m²"}, "contact potential": {"bar": "missed, with an error in a change of 0.41 eV, against a bar of 0.30 and 0.82 for predicting no change", "least_change_taken_as_resolved": "0.45 eV"}}}, "warnings": ["Nothing tests how far the two crystals would react in time, or whether this interface could be grown. Other faces, endings or oxygen contents can give very different values."], "substrate": {"formula": "BaMoO3", "space_group": "Pm-3m", "lattice_lengths_A": [4.03, 4.03, 4.03], "face": "(110)", "cells_in_the_ending": 1, "outer_planes_before_relaxing": "O, BaMoO at 1.4 Å, O₂ at 2.8 Å (the cut goes through a plane of O₂, and leaves it partly filled, with O)", "on_the_relaxed_bare_face": "each element's outermost atom lies at a depth of 0.0 Å for O, 1.2 Å for Ba and 1.3 Å for Mo", "bare_work_function_eV": 3.44}, "film": {"formula": "Ta2C", "space_group": "P-3m1", "lattice_lengths_A": [3.103, 3.103, 4.935], "face": "(01-11)", "cells_in_the_ending": 1, "outer_planes_before_relaxing": "TaC, Ta at 0.4 Å, TaC at 2.5 Å, Ta at 2.7 Å", "on_the_relaxed_bare_face": "each element's outermost atom lies at a depth of 0.0 Å for C and 0.1 Å for Ta", "note": "The lattice lengths are the unstrained crystal's, and the bare levels the strained film's.", "bare_work_function_eV": 4.56}, "fit": "5 cells of Ta₂C(01-11) on 4 of BaMoO₃(110), with [5-4-13] along [1-12], in 91.9 Å² and 175 atoms; the film is strained by +3.9% and +1.4% in the plane and −1.5% along its normal", "values": {"work_of_separation_J_per_m2": 2.53, "shortest_distance_across_A": 2.01, "contact_potential_eV": 1.12}, "standard_errors": {}, "definitions": {"work_of_separation_J_per_m2": "The energy to part the interface into two relaxed slabs, with the film still strained.", "shortest_distance_across_A": "The shortest distance between an atom of the substrate and one of the film.", "contact_potential_eV": "The film's work function less the substrate's, on the bare faces that join."}, "search": ["the learned potential PET-MAD, with D3's dispersion, relaxed 32 placings, and has a work of separation of 2.71 J/m² for this one", "BaMoO₃ ends, before relaxing and in one cell of its face, in O, BaMoO at 1.4 Å, O₂ at 2.8 Å (the cut goes through a plane of O₂, and leaves it partly filled, with O)", "Ta₂C ends, before relaxing and in one cell of its face, in TaC, Ta at 0.4 Å, TaC at 2.5 Å, Ta at 2.7 Å"], "other_endings": [], "bonding": "shortest distance across 2.01 Å (Ta–O, the film's atom first); contacts within 1.17 times their covalent radii and 0.7 Å of both atoms' shortest: Ta–O 15.2 per nm² at 2.01–2.49 Å, C–Mo 1.1 per nm² at 2.58 Å, Ta–Mo 4.4 per nm² at 2.74–2.82 Å, Ta–Ba 2.2 per nm² at 3.18 Å, C–Ba 4.4 per nm² at 3.21–3.31 Å", "structure": {"cell_A": [[8.06, 5.699, 0.0], [-8.06, 5.699, 0.0], [0.0, 0.0, 38.4]], "symbols": "O Ba Mo O O O Ba Mo O O O Ba Mo O O O Ba Mo O O O Ba Mo O O O Ba Mo O O O Ba Mo O O O Ba Mo O O O Ba Mo O O O Ba Mo O O O Ba Mo O O O Ba Mo O O O Ba Mo O O O Ba Mo O O O Ba Mo O O O Ba Mo O O O Ba Mo O O O Ba Mo O O O Ba Mo O O O Ba Mo O O Ta C Ta Ta C Ta Ta C Ta Ta C Ta Ta C Ta Ta C Ta Ta C Ta Ta C Ta Ta C Ta Ta C Ta Ta C Ta Ta C Ta Ta C Ta Ta C Ta Ta C Ta Ta C Ta Ta C Ta Ta C Ta Ta C Ta Ta C Ta Ta C Ta Ta C Ta Ta C Ta Ta C Ta Ta C Ta", "substrate_atoms": 100, "positions_from_the_learned_potential_A": [[-2.01, 9.94, 6.82], [-4.03, 5.76, 8.05], [-2.02, 8.72, 8.12], [4.03, 2.86, 8.16], [-2.01, 7.08, 9.49], [-2.01, 9.9, 9.65], [-4.03, 8.52, 10.99], [-2.02, 5.7, 10.97], [-4.03, 5.7, 10.95], [-2.02, 9.97, 12.4], [-2.02, 7.12, 12.4], [-4.03, 5.7, 13.83], [-2.02, 8.55, 13.83], [4.03, 2.85, 13.83], [-2.01, 7.13, 15.26], [6.05, 4.29, 15.25], [4.02, 2.85, 16.67], [-2.01, 5.68, 16.66], [-4.02, 5.68, 16.66], [6.05, 4.3, 18.07], [-2.01, 7.12, 18.13], [-3.95, 5.73, 19.37], [-2.01, 8.62, 19.49], [4.04, 2.89, 19.54], [6.04, 4.73, 21.04], [2.02, 4.24, 6.82], [-0.0, 0.06, 8.05], [2.01, 3.03, 8.12], [0.0, 2.86, 8.16], [-6.04, 7.08, 9.49], [2.02, 4.2, 9.65], [-0.0, 2.82, 10.99], [-6.05, 5.7, 10.97], [-0.0, 0.0, 10.95], [2.02, 4.27, 12.4], [2.02, 1.42, 12.4], [0.0, 0.0, 13.83], [2.02, 2.85, 13.83], [0.0, 2.85, 13.83], [-6.04, 7.12, 15.26], [2.02, 4.27, 15.26], [-0.01, 2.84, 16.7], [-6.03, 5.69, 16.67], [-8.05, 5.7, 16.67], [2.0, 4.23, 18.12], [-6.01, 7.08, 18.14], [-7.99, 5.66, 19.37], [1.99, 2.83, 19.58], [0.0, 2.78, 19.65], [1.48, 4.31, 21.07], [2.02, 9.94, 6.82], [-0.0, 5.76, 8.05], [2.01, 8.72, 8.12], [0.0, 8.56, 8.16], [2.02, 7.08, 9.49], [2.02, 9.9, 9.65], [-0.0, 8.52, 10.99], [2.01, 5.7, 10.97], [-0.0, 5.7, 10.95], [-6.04, 4.27, 12.4], [2.02, 7.12, 12.4], [0.0, 5.7, 13.83], [2.02, 8.55, 13.83], [0.0, 8.55, 13.83], [2.01, 7.13, 15.26], [-6.04, 4.27, 15.25], [0.01, 8.55, 16.67], [2.0, 5.7, 16.67], [-0.01, 5.68, 16.66], [2.04, 9.93, 18.12], [1.98, 7.08, 18.14], [-0.08, 5.73, 19.37], [2.05, 8.53, 19.58], [-0.01, 8.59, 19.55], [-5.51, 4.32, 21.07], [-2.01, 4.24, 6.82], [4.03, 5.76, 8.05], [-2.02, 3.03, 8.12], [-4.03, 2.86, 8.16], [6.05, 7.08, 9.49], [-2.01, 4.2, 9.65], [4.03, 8.52, 10.99], [6.04, 5.7, 10.97], [4.03, 5.7, 10.95], [-2.02, 4.27, 12.4], [-2.02, 1.42, 12.4], [4.03, 5.7, 13.83], [-2.02, 2.85, 13.83], [-4.03, 2.85, 13.83], [-2.01, 1.44, 15.26], [-2.01, 4.27, 15.25], [4.04, 8.54, 16.7], [6.04, 5.72, 16.67], [4.02, 5.7, 16.67], [-2.01, 4.18, 18.12], [6.05, 7.05, 18.19], [3.96, 5.65, 19.38], [-2.02, 2.77, 19.67], [4.03, 8.47, 19.65], [-2.02, 4.41, 20.98], [-6.85, 6.19, 31.52], [1.21, 7.63, 31.58], [-0.41, 9.13, 31.28], [1.21, 7.5, 29.3], [-0.41, 9.03, 29.19], [-6.85, 4.86, 29.01], [-0.41, 8.8, 27.04], [1.2, 10.34, 26.85], [-0.41, 0.48, 26.67], [1.2, 10.11, 24.7], [7.64, 5.97, 24.52], [-0.39, 7.46, 24.43], [7.54, 5.79, 22.47], [-2.02, 1.66, 21.95], [1.12, 8.75, 22.1], [-3.63, 6.19, 31.52], [4.43, 7.63, 31.58], [2.82, 9.13, 31.28], [4.43, 7.5, 29.3], [2.82, 9.03, 29.19], [-3.63, 4.86, 29.01], [2.82, 8.8, 27.04], [-3.63, 4.64, 26.85], [-5.24, 6.18, 26.67], [-3.63, 4.4, 24.69], [-5.27, 5.96, 24.54], [2.84, 7.52, 24.34], [-5.31, 5.83, 22.46], [1.19, 1.5, 22.04], [-3.72, 3.01, 21.9], [6.04, 6.19, 31.52], [-2.02, 7.63, 31.58], [4.43, 3.43, 31.28], [-2.02, 7.5, 29.3], [4.43, 3.33, 29.19], [6.04, 4.86, 29.01], [-3.63, 8.8, 27.04], [6.04, 4.64, 26.85], [4.43, 6.18, 26.67], [6.04, 4.41, 24.72], [4.44, 5.97, 24.52], [-3.64, 7.46, 24.43], [4.54, 5.79, 22.47], [2.83, 7.2, 22.04], [-2.02, 8.74, 22.2], [-0.4, 6.19, 31.52], [-0.41, 1.93, 31.58], [-2.02, 3.43, 31.28], [-0.4, 1.8, 29.3], [-2.02, 3.33, 29.19], [-0.41, 4.86, 29.01], [-2.02, 3.1, 27.04], [-0.41, 4.64, 26.85], [-2.02, 6.18, 26.67], [-0.41, 4.4, 24.69], [-2.02, 5.94, 24.54], [-2.02, 1.85, 24.28], [-2.02, 5.81, 22.44], [-3.63, 7.24, 22.22], [-0.32, 3.0, 21.9], [2.82, 6.19, 31.52], [-5.24, 7.63, 31.58], [1.2, 3.43, 31.28], [-5.24, 7.5, 29.3], [1.21, 3.33, 29.19], [2.82, 4.86, 29.01], [1.2, 3.1, 27.04], [2.82, 4.64, 26.85], [1.21, 6.18, 26.67], [2.82, 4.41, 24.7], [1.23, 5.96, 24.54], [1.18, 1.82, 24.34], [1.27, 5.82, 22.46], [-0.41, 7.24, 22.22], [2.89, 3.05, 22.11]], "relaxed_positions_A": [[-2.01, 9.94, 6.82], [-4.03, 5.76, 8.05], [-2.02, 8.72, 8.12], [4.03, 2.86, 8.16], [-2.01, 7.08, 9.49], [-2.01, 9.9, 9.65], [-4.03, 8.52, 10.99], [-2.02, 5.7, 10.97], [-4.03, 5.7, 10.95], [-2.02, 9.97, 12.4], [-2.02, 7.12, 12.4], [-4.03, 5.7, 13.83], [-2.02, 8.55, 13.83], [4.03, 2.85, 13.83], [-2.01, 7.14, 15.24], [6.04, 4.31, 15.23], [4.01, 2.87, 16.66], [-2.01, 5.7, 16.64], [-4.02, 5.7, 16.65], [6.05, 4.31, 18.01], [-2.01, 7.1, 18.11], [-3.96, 5.75, 19.38], [-2.01, 8.62, 19.41], [4.06, 2.88, 19.46], [6.04, 4.64, 20.9], [2.02, 4.24, 6.82], [-0.0, 0.06, 8.05], [2.01, 3.03, 8.12], [0.0, 2.86, 8.16], [-6.04, 7.08, 9.49], [2.02, 4.2, 9.65], [-0.0, 2.82, 10.99], [-6.05, 5.7, 10.97], [-0.0, 0.0, 10.95], [2.02, 4.27, 12.4], [2.02, 1.42, 12.4], [0.0, 0.0, 13.83], [2.02, 2.85, 13.83], [0.0, 2.85, 13.83], [-6.04, 7.14, 15.25], [2.01, 4.28, 15.26], [-0.01, 2.86, 16.71], [-6.03, 5.72, 16.68], [-8.05, 5.73, 16.67], [1.98, 4.25, 18.12], [-6.0, 7.09, 18.14], [-7.98, 5.65, 19.39], [1.99, 2.83, 19.59], [-0.01, 2.76, 19.67], [1.45, 4.31, 21.09], [2.02, 9.94, 6.82], [-0.0, 5.76, 8.05], [2.01, 8.72, 8.12], [0.0, 8.56, 8.16], [2.02, 7.08, 9.49], [2.02, 9.9, 9.65], [-0.0, 8.52, 10.99], [2.01, 5.7, 10.97], [-0.0, 5.7, 10.95], [-6.04, 4.27, 12.4], [2.02, 7.12, 12.4], [0.0, 5.7, 13.83], [2.02, 8.55, 13.83], [0.0, 8.55, 13.83], [2.01, 7.14, 15.25], [-6.04, 4.28, 15.26], [0.02, 8.57, 16.66], [2.0, 5.72, 16.68], [-0.01, 5.7, 16.65], [2.05, 9.95, 18.12], [1.97, 7.09, 18.14], [-0.07, 5.75, 19.38], [2.04, 8.52, 19.59], [-0.03, 8.58, 19.47], [-5.49, 4.31, 21.09], [-2.01, 4.24, 6.82], [4.03, 5.76, 8.05], [-2.02, 3.03, 8.12], [-4.03, 2.86, 8.16], [6.05, 7.08, 9.49], [-2.01, 4.2, 9.65], [4.03, 8.52, 10.99], [6.04, 5.7, 10.97], [4.03, 5.7, 10.95], [-2.02, 4.27, 12.4], [-2.02, 1.42, 12.4], [4.03, 5.7, 13.83], [-2.02, 2.85, 13.83], [-4.03, 2.85, 13.83], [-2.01, 1.45, 15.25], [-2.02, 4.26, 15.24], [4.04, 8.56, 16.71], [6.05, 5.74, 16.67], [4.02, 5.73, 16.67], [-2.02, 4.2, 18.11], [6.04, 7.05, 18.19], [3.96, 5.65, 19.39], [-2.02, 2.76, 19.66], [4.04, 8.46, 19.67], [-2.02, 4.4, 20.99], [-6.85, 6.23, 31.57], [1.21, 7.67, 31.62], [-0.41, 9.16, 31.32], [1.21, 7.53, 29.34], [-0.41, 9.06, 29.23], [-6.85, 4.89, 29.05], [-0.41, 8.83, 27.08], [1.2, 10.37, 26.89], [-0.41, 0.52, 26.71], [1.2, 10.13, 24.76], [7.65, 5.99, 24.58], [-0.41, 7.49, 24.45], [7.56, 5.78, 22.51], [-2.02, 1.6, 21.96], [1.16, 8.77, 22.17], [-3.63, 6.23, 31.57], [4.43, 7.67, 31.62], [2.82, 9.16, 31.32], [4.43, 7.53, 29.34], [2.82, 9.06, 29.23], [-3.63, 4.89, 29.05], [2.82, 8.83, 27.08], [-3.63, 4.67, 26.89], [-5.24, 6.21, 26.71], [-3.64, 4.42, 24.74], [-5.26, 5.99, 24.59], [2.84, 7.55, 24.38], [-5.31, 5.79, 22.51], [1.2, 1.49, 22.09], [-3.7, 3.01, 21.91], [6.04, 6.23, 31.57], [-2.02, 7.67, 31.62], [4.43, 3.46, 31.32], [-2.02, 7.53, 29.34], [4.43, 3.36, 29.23], [6.04, 4.89, 29.05], [-3.63, 8.83, 27.08], [6.04, 4.67, 26.89], [4.43, 6.21, 26.71], [6.04, 4.4, 24.74], [4.44, 5.99, 24.58], [-3.63, 7.49, 24.45], [4.52, 5.78, 22.51], [2.82, 7.19, 22.09], [-2.02, 8.75, 22.13], [-0.4, 6.23, 31.57], [-0.41, 1.97, 31.62], [-2.02, 3.46, 31.32], [-0.4, 1.83, 29.34], [-2.02, 3.36, 29.23], [-0.41, 4.89, 29.05], [-2.02, 3.13, 27.08], [-0.41, 4.67, 26.89], [-2.02, 6.21, 26.71], [-0.4, 4.42, 24.74], [-2.02, 5.97, 24.59], [-2.02, 1.86, 24.31], [-2.02, 5.76, 22.49], [-3.62, 7.22, 22.22], [-0.34, 3.01, 21.91], [2.82, 6.23, 31.57], [-5.24, 7.67, 31.62], [1.2, 3.46, 31.32], [-5.24, 7.53, 29.34], [1.21, 3.36, 29.23], [2.82, 4.89, 29.05], [1.2, 3.13, 27.08], [2.82, 4.67, 26.89], [1.21, 6.21, 26.71], [2.82, 4.43, 24.76], [1.22, 6.0, 24.59], [1.18, 1.85, 24.38], [1.27, 5.79, 22.51], [-0.42, 7.22, 22.22], [2.86, 3.08, 22.17]], "largest_force_eV_per_A": 0.059}, "run_times": ["structure search with the learned potential PET-MAD and D3 (175 atoms): 422 s on 16 vCPUs (AMD EPYC).", "r²SCAN+rVV10 relaxation of a slab in our DFT code, 3 runs (75 to 175 atoms): 76 to 574 s each on 16 vCPUs (Intel Xeon).", "r²SCAN+rVV10 single point of a slab in our DFT code (175 atoms): 228 s on 60 vCPUs (AMD EPYC).", "r²SCAN+rVV10 single point of a slab in our DFT code, 2 runs (75 to 100 atoms): 139 to 206 s each on 16 vCPUs (Intel Xeon)."]}